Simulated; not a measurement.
{"formula": "In", "space_group": "Cmcm", "property": "orbital make-up of the electronic states", "method": {"name": "r²SCAN, with Löwdin's projections of the states", "program": "our DFT code", "known_error": "In our tests on 61 crystals, our DFT code and VASP agreed within 0.05 eV on a centre and 1 point on a share nine times in ten, but another choice of orbitals often changes a share by 10 to 60% of itself, and typically moves a centre by 0.1 eV, or by 0.3 for an early metal's d and 0.7 for a metal's p."}, "notes": ["Our DFT code projects the states on free atoms' orbitals, made orthogonal by Löwdin's method, and our own script averages over energy, so counts and shares are approximate.", "A shell's centre is the mean energy of the middle 80% of its filled states, over all its element's atoms, and its marks are the means around their 10% and 90% points. Its count includes its share of the bonds, so a formally empty shell has one too.", "Energies are from the Fermi level, and states are counted down to −17 eV. A shell may have gaps between its marks, so its centre is a mean and needn't be a level. Weight in a distant band can pull a mark far out, and the centre too.", "Densities of states are of both spins, and are converged to about 5%, except beside narrow peaks and in dips. Those at the Fermi level are averaged over about 0.1 eV, so beside a steep edge they take in its tail.", "The rest of the states lies in shells that aren't named, such as most elements' outer s, or in no orbital, as between the atoms.", "These states are calculated without spin–orbit coupling, which would split In 5p."], "caution": "The crystal's structure or ground state is in some doubt; see the notes after the results.", "structure": {"cell": {"a": 3.966, "b": 4.94, "c": 5.442}, "sites": [["In", "4c", 0, 0.1744, 0.25]], "relaxed_in": "r²SCAN", "starting_structure": "a calculated one from the Alexandria database"}, "values": {"filled_shells": {"In 5s": {"electrons_per_atom": 1.3, "centre_eV": -4.61, "lower_mark_eV": -8.3, "upper_mark_eV": -1.1}, "In 5p": {"electrons_per_atom": 1.7, "centre_eV": -3.47, "lower_mark_eV": -7.7, "upper_mark_eV": -0.5}}, "states_at_the_fermi_level_per_eV_per_atom": 0.44, "mean_states_per_eV_per_atom_in_ranges_from_the_fermi_level": {"−1.5 to 0 eV": 0.46, "−0.3 to 0 eV": 0.44, "0 to 0.3 eV": 0.47, "0 to 1.5 eV": 0.46}, "shares_at_the_fermi_level_percent": {"In 5p": 73, "In 5s": 25, "the rest": 2}, "states_at_the_fermi_level_per_eV_per_atom_of_its_element": {"In 5s": 0.11, "In 5p": 0.32}}, "ground_state": {"method": "r²SCAN", "program": "our DFT code", "energy_above_hull_meV_per_atom": 9, "magnetic_order": "none"}, "notes_on_the_results": {"notes": ["Within 1.5 eV of the Fermi level the density of states, per eV and atom and averaged over about 0.1 eV, is highest (0.50) at +0.65 eV. Within 1.5 eV of the Fermi level it is lowest (0.40) at the lower end of that range.", "The remaining notes are on the crystal's structure and ground state.", "Another structure of this formula, a measured one (COD 2100456) in space group I4/mmm, lies 8 meV per atom below the crystal."]}, "run_times": {"this_property": ["Our DFT code, r²SCAN single point with density of states (2 atoms, 847 k-points, 5,292-point k-mesh for the density of states): 18 s on 4 vCPUs (AMD EPYC)."]}}